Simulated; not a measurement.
{"material": "amorphous Ti₀.₇Nd₀.₃O₁.₈₅ on GaN", "family": "amorphous insulators on GaN and silicon carbide", "design": {"channel": "GaN", "host": "Ti", "guest": "Nd", "share": 0.3, "nitrogen": 0}, "what": "one cell of amorphous Ti₀.₇Nd₀.₃O₁.₈₅", "formula": "Nd10Ti24O63", "method": "Quenched from the melt with the learned potential PET-MAD, which also gave the vibrations, and relaxed with its cell in r²SCAN (our DFT code). The gap with vibrations is from one snapshot, so its difference from the gap at rest is noisy. A gap is at Γ. It passes over one filled level for every 20 anions, and up to as many empty ones that are spread over fewer than ten atoms. Our DFT code is version 0.2.0, and VASP is version 6.6.1, in our patched build r10. PET-MAD gives forces in two ways, as the gradient of its energy and by a quicker direct prediction, which needn't agree with it. This cell was quenched with the gradient, and the glasses in the method's own check against measurements with the direct forces. The optical permittivity is from r²SCAN in VASP.", "check_against_measurements": {"summary": "Barriers for holes were compared with 18 photoemission values from three groups, mostly of simple oxides on GaN. A change of insulator within one group's values was 0.63 eV off, against 1.03 eV for predicting no change, but among the metal oxides alone it was hardly better than predicting no change. Barriers for electrons failed the same check (1.6 eV off, no better than no change), and oxynitrides, the interface's own dipole and the other properties are unchecked.", "properties": {"barrier for holes": {"bar": "missed, with an error in a change of 0.63 eV, where 0.5 was allowed and predicting no change gives 1.03", "least_change_taken_as_resolved": "0.65 eV"}}, "failed": {"barrier for electrons": "an error in a change of 1.63 eV, against a bar of 0.50 and 1.60 for predicting no change"}}, "known_limit": "Against 12 measured cases on GaN and SiC, ten of this method's conduction edges were within about 0.8 eV, as often high as low. MgO's was about 3 eV too low, and that of an oxide of Al and Ti 1.5 eV too high. So a change in the barrier for electrons between insulators was no better than predicting none. Where our DFT code holds a lanthanide's 4f shell in the core, it uses pslibrary's PAW files with an added f projector. That projector was set by agreement with VASP, so a repeat in VASP isn't wholly independent.", "caveats": ["The learned potential treated Nd as La. DFT has Nd with its 4f shell in the core, so the edges leave out any 4f levels.", "By our own rule, a cell is partly crystallised if its cations' strongest Bragg peak is over half a perfect crystal's. Glassy ones have 0.15 to 0.4 of it, and some lie between.", "The hybrid's gaps of these glasses can miss those of real films by about 2 eV either way. Silica's is 9.9 eV against a measured 8.9 (Afanas'ev and Stesmans, 2000), and MgO's barriers on GaN are 2.3 eV for holes and 0.1 for electrons, against a measured 1.2 and 2.8 (Supardan and colleagues, 2019)."], "quench_ps": 14.1, "partly_crystallised": false, "density_g_cm3": 4.694, "optical_permittivity_zz": 4.446, "gap_ev": {"r2scan": 3.593, "hse06": 4.789, "dielectric_dependent_pbe0": 5.316, "dielectric_dependent_pbe0_with_vibrations": 5.159}, "cations": {"Nd": {"anions_around": 7.4, "median_bond_angstrom": 2.446}, "Ti": {"anions_around": 5.458, "median_bond_angstrom": 1.933}}, "largest_force_left_ev_angstrom": 0.033, "structure_from_learned_potential": {"lattice_angstrom": [[10.907, 0.0, 0.0], [0.0, 10.907, 0.0], [0.0, 0.0, 10.907]], "sites_fractional": [["Ti", 0.7668, 0.8238, 0.0251], ["O", 0.4418, 0.3161, 0.5912], ["Ti", 0.2782, 0.7762, 0.3343], ["O", 0.5334, 0.1922, 0.312], ["O", 0.9739, 0.5741, 0.8498], ["O", 0.7331, 0.1965, 0.9876], ["Nd", 0.7802, 0.7351, 0.3625], ["Nd", 0.1661, 0.1769, 0.9265], ["Ti", 0.247, 0.0026, 0.6854], ["Ti", 0.2588, 0.7095, 0.6064], ["Ti", 0.6054, 0.3034, 0.6575], ["Ti", 0.5392, 0.3071, 0.9521], ["Ti", 0.7587, 0.0425, 0.5466], ["O", 0.4003, 0.392, 0.9581], ["O", 0.3029, 0.215, 0.3715], ["O", 0.6796, 0.7514, 0.1651], ["O", 0.0889, 0.2414, 0.4663], ["O", 0.9292, 0.7223, 0.5578], ["Nd", 0.8748, 0.3687, 0.4158], ["O", 0.8317, 0.9404, 0.1237], ["O", 0.9601, 0.4562, 0.5881], ["O", 0.131, 0.0028, 0.5375], ["O", 0.2334, 0.4144, 0.5627], ["O", 0.7962, 0.2675, 0.2236], ["Ti", 0.2815, 0.8093, 0.889], ["O", 0.737, 0.6474, 0.9602], ["Ti", 0.9578, 0.5915, 0.6656], ["O", 0.5649, 0.7172, 0.7536], ["O", 0.015, 0.0275, 0.9517], ["Ti", 0.6604, 0.5755, 0.1079], ["O", 0.7866, 0.5915, 0.7077], ["O", 0.1689, 0.6539, 0.2544], ["O", 0.1392, 0.8065, 0.99], ["O", 0.3268, 0.8278, 0.7119], ["O", 0.6615, 0.4146, 0.0334], ["Ti", 0.4084, 0.2529, 0.2185], ["O", 0.6278, 0.9034, 0.9904], ["O", 0.3052, 0.6478, 0.887], ["O", 0.6731, 0.381, 0.5252], ["O", 0.3895, 0.0459, 0.6217], ["Ti", 0.524, 0.7533, 0.5886], ["O", 0.3954, 0.8106, 0.4708], ["O", 0.497, 0.1987, 0.076], ["O", 0.9424, 0.7208, 0.1195], ["Nd", 0.5501, 0.0005, 0.7912], ["O", 0.3941, 0.8489, 0.001], ["O", 0.9099, 0.9668, 0.6052], ["Nd", 0.4781, 0.0209, 0.433], ["O", 0.6721, 0.5358, 0.2713], ["O", 0.3947, 0.6082, 0.5924], ["Ti", 0.5059, 0.8093, 0.1256], ["O", 0.628, 0.1359, 0.6019], ["O", 0.4169, 0.4152, 0.2394], ["O", 0.8663, 0.1727, 0.5163], ["O", 0.1047, 0.5597, 0.0428], ["O", 0.7789, 0.0303, 0.7982], ["O", 0.2461, 0.2336, 0.1423], ["Ti", 0.0214, 0.4462, 0.9439], ["O", 0.241, 0.9171, 0.2768], ["O", 0.5156, 0.6231, 0.054], ["O", 0.1448, 0.6246, 0.6834], ["O", 0.7131, 0.9945, 0.3983], ["Ti", 0.8107, 0.3318, 0.0773], ["O", 0.9196, 0.5774, 0.3367], ["Ti", 0.8324, 0.187, 0.8426], ["Ti", 0.0287, 0.5605, 0.2173], ["Ti", 0.0242, 0.1309, 0.5823], ["O", 0.5263, 0.2113, 0.8155], ["Nd", 0.3191, 0.5539, 0.0973], ["Ti", 0.959, 0.9594, 0.8095], ["O", 0.9594, 0.8724, 0.3645], ["Nd", 0.3365, 0.4676, 0.7576], ["O", 0.9018, 0.4737, 0.0935], ["Nd", 0.045, 0.9356, 0.1688], ["O", 0.5159, 0.9375, 0.2245], ["Nd", 0.6746, 0.0829, 0.1748], ["O", 0.6182, 0.6669, 0.4884], ["O", 0.1567, 0.3846, 0.8749], ["Ti", 0.1422, 0.2438, 0.2842], ["O", 0.0759, 0.4014, 0.263], ["O", 0.1649, 0.7608, 0.4764], ["O", 0.6045, 0.9014, 0.596], ["O", 0.9847, 0.1414, 0.7529], ["O", 0.9447, 0.2886, 0.9567], ["O", 0.4057, 0.7144, 0.2343], ["Ti", 0.2684, 0.2664, 0.5406], ["O", 0.0953, 0.8921, 0.7425], ["O", 0.5717, 0.4493, 0.7778], ["O", 0.8966, 0.8176, 0.8961], ["Ti", 0.0101, 0.7042, 0.9716], ["Ti", 0.6641, 0.5947, 0.8084], ["Nd", 0.5178, 0.4809, 0.4234], ["O", 0.0361, 0.136, 0.2359], ["O", 0.7618, 0.2913, 0.748], ["O", 0.1968, 0.1786, 0.6773], ["O", 0.2851, 0.0131, 0.8502], ["Ti", 0.0195, 0.858, 0.5132]]}, "structure_after_r2scan": {"lattice_angstrom": [[10.701, -0.114, -0.233], [-0.114, 11.193, -0.004], [-0.233, -0.004, 10.636]], "sites_fractional": [["Ti", 0.7483, 0.8408, 0.0198], ["O", 0.4426, 0.322, 0.5825], ["Ti", 0.2812, 0.7654, 0.3279], ["O", 0.5316, 0.1905, 0.3162], ["O", 0.9736, 0.5712, 0.8485], ["O", 0.7348, 0.2059, 0.9934], ["Nd", 0.7982, 0.7169, 0.3514], ["Nd", 0.1786, 0.1832, 0.9219], ["Ti", 0.253, 0.0027, 0.6943], ["Ti", 0.2656, 0.7152, 0.6007], ["Ti", 0.6082, 0.3047, 0.6515], ["Ti", 0.5385, 0.3131, 0.9505], ["Ti", 0.7544, 0.0396, 0.5526], ["O", 0.3964, 0.3929, 0.9531], ["O", 0.2982, 0.2064, 0.37], ["O", 0.6736, 0.7598, 0.1582], ["O", 0.0842, 0.2356, 0.466], ["O", 0.9287, 0.725, 0.5518], ["Nd", 0.886, 0.3575, 0.4282], ["O", 0.8186, 0.9532, 0.1178], ["O", 0.9651, 0.4577, 0.6009], ["O", 0.1297, 0.0031, 0.543], ["O", 0.2269, 0.4113, 0.5648], ["O", 0.7956, 0.2787, 0.2307], ["Ti", 0.2507, 0.7845, 0.8852], ["O", 0.7574, 0.6555, 0.9596], ["Ti", 0.9611, 0.5955, 0.6647], ["O", 0.5681, 0.7117, 0.7497], ["O", 0.0331, 0.0285, 0.9644], ["Ti", 0.6645, 0.5828, 0.0996], ["O", 0.7845, 0.5949, 0.699], ["O", 0.1847, 0.627, 0.268], ["O", 0.11, 0.7724, 0.9883], ["O", 0.3237, 0.8289, 0.7186], ["O", 0.6655, 0.4224, 0.0261], ["Ti", 0.4062, 0.2559, 0.2215], ["O", 0.6011, 0.9061, 0.9776], ["O", 0.2943, 0.6332, 0.8861], ["O", 0.6794, 0.3821, 0.5196], ["O", 0.3916, 0.0368, 0.6168], ["Ti", 0.5373, 0.7593, 0.582], ["O", 0.402, 0.8136, 0.4672], ["O", 0.497, 0.2076, 0.0773], ["O", 0.9379, 0.716, 0.1522], ["Nd", 0.5436, 0.0178, 0.7869], ["O", 0.3598, 0.8356, 0.0062], ["O", 0.9119, 0.9665, 0.6148], ["Nd", 0.4803, 0.0196, 0.4283], ["O", 0.67, 0.5455, 0.266], ["O", 0.3982, 0.6124, 0.581], ["Ti", 0.4959, 0.8179, 0.1204], ["O", 0.6252, 0.1389, 0.6006], ["O", 0.4164, 0.4149, 0.2466], ["O", 0.8655, 0.17, 0.529], ["O", 0.1114, 0.5398, 0.0534], ["O", 0.7811, 0.0361, 0.8084], ["O", 0.2402, 0.2348, 0.1359], ["Ti", 0.035, 0.4421, 0.9355], ["O", 0.2363, 0.8955, 0.2568], ["O", 0.5194, 0.6219, 0.0311], ["O", 0.1475, 0.6344, 0.6784], ["O", 0.7053, 0.0087, 0.3954], ["Ti", 0.8157, 0.341, 0.0811], ["O", 0.926, 0.5564, 0.3492], ["Ti", 0.8379, 0.1903, 0.8505], ["Ti", 0.0338, 0.5404, 0.2276], ["Ti", 0.0262, 0.1277, 0.5902], ["O", 0.5287, 0.2205, 0.8105], ["Nd", 0.3279, 0.5523, 0.0973], ["Ti", 0.9627, 0.9611, 0.8217], ["O", 0.9501, 0.8795, 0.362], ["Nd", 0.3394, 0.4744, 0.7495], ["O", 0.8962, 0.4919, 0.0875], ["Nd", 0.0385, 0.9215, 0.1574], ["O", 0.5095, 0.9462, 0.2159], ["Nd", 0.6727, 0.0971, 0.1799], ["O", 0.6288, 0.6783, 0.4795], ["O", 0.1594, 0.3832, 0.8547], ["Ti", 0.1356, 0.229, 0.2799], ["O", 0.0608, 0.3811, 0.2635], ["O", 0.1651, 0.7722, 0.4714], ["O", 0.6139, 0.9085, 0.6003], ["O", 0.9935, 0.1419, 0.7663], ["O", 0.9539, 0.2928, 0.9695], ["O", 0.4159, 0.7097, 0.2319], ["Ti", 0.2668, 0.2682, 0.5406], ["O", 0.1057, 0.8963, 0.7641], ["O", 0.5727, 0.4517, 0.7698], ["O", 0.8904, 0.8276, 0.9082], ["Ti", 0.9643, 0.6827, 0.9883], ["Ti", 0.6671, 0.5936, 0.8048], ["Nd", 0.5265, 0.4929, 0.4244], ["O", 0.0366, 0.1136, 0.2359], ["O", 0.7691, 0.2936, 0.7517], ["O", 0.2035, 0.1788, 0.6785], ["O", 0.3117, 0.0383, 0.8521], ["Ti", 0.0176, 0.8623, 0.512]]}, "run_times": ["r²SCAN and HSE06 on the channel's crystal in our DFT code (4 atoms): 11 s on 16 vCPUs (Intel Xeon).", "melt and quench of the insulator on the channel with PET-MAD, 10 runs (291 atoms): 588 to 1,974 s each on 16 vCPUs (AMD EPYC, Intel Xeon).", "r²SCAN relaxation of the stack in our DFT code, 10 runs (381 atoms): 608 to 1,703 s each on 16 vCPUs (Intel Xeon).", "melt, quench and vibrations of the glass with PET-MAD, on its energy's gradient, 6 runs (97 atoms): 2,768 to 2,967 s each on 4 vCPUs (AMD EPYC).", "r²SCAN relaxation of the glass in our DFT code, 6 runs (97 atoms): 159 to 588 s each on 16 vCPUs (AMD EPYC).", "levels of the glass in our DFT code, once with HSE06 and twice with dielectric-dependent PBE0, 6 runs (97 atoms): 223 to 446 s each on 16 vCPUs (AMD EPYC)."]}